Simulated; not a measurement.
{"formula": "Hg7P4Br6", "space_group": "P2_1/c", "property": "Bader charges", "method": {"name": "r²SCAN+rVV10, with Bader's analysis of the density", "program": "our DFT code", "known_error": "In our tests on over 100 crystals, our DFT code's and VASP's mean charges of an element differed by 0.01 e in the median, and by about 0.3 e at most, in perchlorates, where our DFT code's match a calculation with all the electrons."}, "notes": ["Sites are numbered by element in the order of the structure's list, and are given only where an element's atoms differ by 0.05 e or more.", "A Bader charge is not an oxidation state: in a salt it's usually smaller, and in an alloy it also counts how the atoms share the space.", "Our own script averages the atoms' charges, and gives any maximum of the density on a bond between two like atoms of a non-metal or metalloid to those atoms.", "The values leave out spin–orbit coupling.", "The remaining notes are on the crystal's structure and ground state.", "The gap in r²SCAN+rVV10 is typically 20 to 30% too narrow, by our tests."], "structure": {"cell": {"a": 6.066, "b": 19.859, "c": 7.593, "beta": 104.43}, "sites": [["Hg", "2a", 0, 0, 0], ["Hg", "4e", 0.0897, 0.2347, 0.1842], ["Hg", "4e", 0.226, 0.5853, 0.9883], ["Hg", "4e", 0.4939, 0.6373, 0.5812], ["P", "4e", 0.1244, 0.1775, 0.9115], ["P", "4e", 0.1452, 0.6021, 0.6633], ["Br", "4e", 0.1863, 0.11, 0.4197], ["Br", "4e", 0.3613, 0.712, 0.1999], ["Br", "4e", 0.4012, 0.5194, 0.2803]], "relaxed_in": "r²SCAN+rVV10", "starting_structure": "a calculated one from the Materials Project"}, "values": {"mean_charges_e": {"Hg": 0.46, "P": -0.03, "Br": -0.52}, "charges_of_unlike_sites_e": {"Hg1": 0.41, "Hg2": 0.42, "Hg3": 0.56, "Hg4": 0.43, "Br1": -0.56, "Br2": -0.55, "Br3": -0.45}, "mean_basin_volumes_Å3": {"Hg": 24.7, "P": 19.3, "Br": 32.1}}, "ground_state": {"method": "r²SCAN+rVV10", "program": "our DFT code", "energy_above_hull_meV_per_atom": 0, "magnetic_order": "none"}, "run_times": {"this_property": ["Our DFT code, r²SCAN+rVV10 single point with Bader charges (34 atoms, 40 k-points): 39 s on 16 vCPUs (AMD EPYC)."]}}